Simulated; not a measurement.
{"formula": "MgCd4S5", "space_group": "R3m", "property": "electronic permittivity and Born charges", "method": {"name": "HSE06 perturbation theory, with the ions held, on the structure from r²SCAN+rVV10", "program": "dft", "known_error": "In our tests of HSE06 on 19 crystals without moments, the electronic permittivity was typically 2% from the measured one, and at worst 35% too low."}, "notes": ["Those differ slightly, which adds to the error of any difference between the runs, and can by itself fail a check.", "The indices and the reflectance, at normal incidence, hold well below the gap and above the vibrations, and the polarisability is by Clausius and Mossotti's relation. A single permittivity is a mean over directions, and the single index and the reflectance follow from the mean electronic permittivity. The principal indices are listed lowest first, and the birefringence is their spread.", "Tensors have x along a and y in the plane of a and b, and a Born tensor is that of the atom at its site's listed position, with a row for each direction of the field. An element's sites are numbered in the structure's order.", "The structure's stability wasn't tested in HSE06.", "The remaining notes are on the crystal's structure and ground state.", "The gap in r²SCAN+rVV10 is typically 20 to 30% too narrow, by our tests."], "caution": "Some of these results are doubtful; see the notes after them.", "structure": {"cell": {"a": 4.108, "c": 50.325}, "sites": [["Mg", "3a", 0, 0, 0], ["Cd", "3a", 0, 0, 0.2], ["Cd", "3a", 0, 0, 0.398], ["Cd", "3a", 0, 0, 0.6008], ["Cd", "3a", 0, 0, 0.7991], ["S", "3a", 0, 0, 0.1497], ["S", "3a", 0, 0, 0.3476], ["S", "3a", 0, 0, 0.5506], ["S", "3a", 0, 0, 0.7488], ["S", "3a", 0, 0, 0.9515]], "relaxed_in": "r²SCAN+rVV10", "starting_structure": "a calculated one from the Alexandria database"}, "values": {"electronic_permittivity": 4.84, "refractive_index": 2.2, "principal_refractive_indices": [2.195, 2.203, 2.203], "birefringence": 0.009, "reflectance_below_the_gap": 0.141, "electronic_polarisability_Å3_per_formula_unit": 32.9, "electronic_permittivity_tensor": [[4.85, 0, 0], [0, 4.85, 0], [0, 0, 4.82]], "born_charges_e": [{"site": "Mg", "mean": 2.03, "tensor": [[1.92, 0, 0], [0, 1.92, 0], [0, 0, 2.25]]}, {"site": "Cd1", "mean": 2.12, "tensor": [[2.16, 0, 0], [0, 2.16, 0], [0, 0, 2.04]]}, {"site": "Cd2", "mean": 2.12, "tensor": [[2.16, 0, 0], [0, 2.16, 0], [0, 0, 2.04]]}, {"site": "Cd3", "mean": 2.16, "tensor": [[2.15, 0, 0], [0, 2.15, 0], [0, 0, 2.17]]}, {"site": "Cd4", "mean": 2.12, "tensor": [[2.16, 0, 0], [0, 2.16, 0], [0, 0, 2.04]]}, {"site": "S1", "mean": -2.12, "tensor": [[-2.16, 0, 0], [0, -2.16, 0], [0, 0, -2.04]]}, {"site": "S2", "mean": -2.03, "tensor": [[-1.93, 0, 0], [0, -1.93, 0], [0, 0, -2.22]]}, {"site": "S3", "mean": -2.11, "tensor": [[-2.15, 0, 0], [0, -2.15, 0], [0, 0, -2.04]]}, {"site": "S4", "mean": -2.12, "tensor": [[-2.14, 0, 0], [0, -2.14, 0], [0, 0, -2.06]]}, {"site": "S5", "mean": -2.17, "tensor": [[-2.16, 0, 0], [0, -2.16, 0], [0, 0, -2.18]]}]}, "ground_state": {"method": "r²SCAN+rVV10", "program": "dft", "energy_above_hull_meV_per_atom": 16, "magnetic_order": "none"}, "notes_on_the_results": {"notes": ["The field's k-mesh was a little too coarse. So HSE06's response is corrected by two thirds of the change that r²SCAN shows from that mesh to a converged one, since HSE06's electronic permittivity changed by about that share in our tests. Uncorrected, the mean electronic permittivity is 4.74."]}, "run_times": {"this_property": ["HSE06 single point (10 atoms, 25 k-points): 11 s on 16 vCPUs (AMD EPYC).", "HSE06 DFPT permittivity and Born charges with their ground state (10 atoms, 25 k-points): 6.1 min on 16 vCPUs (AMD EPYC).", "r²SCAN DFPT permittivity and Born charges with their ground state (10 atoms, 25 k-points): 62 s on 4 vCPUs (AMD EPYC).", "r²SCAN DFPT permittivity and Born charges with their ground state (10 atoms, 100 k-points, 100-point k-mesh for the density and further k-points of its own for the field's response): 23 s on 16 vCPUs (AMD EPYC).", "Together these used 1.8 vCPU-hours."]}}